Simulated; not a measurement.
{"material": "amorphous AlYO₃ on GaAs", "family": "amorphous insulators on silicon, germanium and other cubic channels", "design": {"channel": "GaAs", "host": "Al", "guest": "Y", "share": 0.5, "nitrogen": 0}, "what": "one periodic stack of amorphous AlYO₃ and GaAs(001), with two interfaces", "formula": "Al28Ga48Y28As40O96", "method": "A stack is periodic, with two abrupt interfaces on GaAs(001), and has no native oxide, interlayer, hydrogen or fixed charge. Both of the channel's faces end in Ga. The insulator has just enough extra anions to take the electrons of the faces' cut bonds. The insulator was melted and quenched between the faces by the learned potential PET-MAD, with every mass set to 25 u, under restraints that keep the channel whole, its back bonds free of anions, the anions apart and the film unpolarised. Then r²SCAN relaxed it for up to about eight steps at one k-point, with the channel's inner planes held, and lined up the two sides by the potentials at their atoms. The insulator's edges are medians over 6 cells of the glass alone, which PET-MAD quenched and r²SCAN relaxed. They are from PBE0 with 1/ε∞ of exact exchange, in one snapshot of PET-MAD's zero-point and 300 K vibrations. The channel's edges are HSE06's at r²SCAN's lattice, with the valence edge raised as spin–orbit coupling raises r²SCAN's. The code is our DFT code, but for the channel's lattice and spin–orbit shift and the glass's ε∞, which are VASP's.", "check_against_measurements": {"summary": "This method failed its check, against internal photoemission from one group on 12 channels and photoemission from seven groups on silicon. Between channels, a change in the insulator's conduction edge over the channel's valence edge was 0.68 eV off (root mean square), where 0.5 was allowed and predicting no change gives 0.70. A change of insulator was 0.69 eV off for electrons, against 0.64, and 0.87 for holes, against 0.92. Without silica, both were about twice as far off as predicting no change. Against internal photoemission, the conduction edges of insulators other than silica lay 0.5 eV too low on silicon, on average, and 0.5 eV too high on germanium. Barriers for holes were 0.7 eV too high on average, and Al₂O₃'s and HfO₂'s on silicon 0.9 to 2.3 eV too high. Nine of the alloy channels weren't compared, SiGe among them. The channel's gap, which the barrier for electrons subtracts, is unchecked, as are the density, the permittivity and the bonds.", "properties": {}}, "caveats": ["The potential feels no long-range field, and it sets where the ions near the interface end up, and so the interface's dipole. Melting eight pairs again in r²SCAN moved their mean barriers by up to 0.7 eV, and the standard errors leave that out.", "A stack has a gap if r²SCAN gives it over 0.3 eV at its one k-point. The others are averaged in, and the mean is unsound if they are the majority.", "By our own rule, a cell is partly crystallised if its cations' strongest Bragg peak is over half a perfect crystal's. Glassy ones have 0.15 to 0.4 of it, and some lie between.", "The hybrid's gaps of these glasses can miss those of real films by about 2 eV either way. Silica's is 9.9 eV against a measured 8.9 (Afanas'ev and Stesmans, 2000)."], "against_photoemission": "This very pair wasn't compared. In the check's Al₂O₃ on GaAs, the insulator's conduction edge over the channel's valence edge is 0.12 eV below one group's measured value, and the barrier for holes is 1.19 eV above what follows from that group's gap of the insulator. In the check's AlLaO₃ on GaAs, the insulator's conduction edge over the channel's valence edge is 0.48 eV above one group's measured value, and the barrier for holes is 0.13 eV below what follows from that group's gap of the insulator. This design may miss by another amount.", "this_stack": {"electron_barrier_ev": 2.12, "hole_barrier_ev": 3.066, "r2scan_gap_at_one_k_point_ev": 1.811}, "mean_of_all_stacks": {"electron_barrier_ev": 2.01, "hole_barrier_ev": 3.177, "percent_with_a_gap": 100.0}, "partly_crystallised": false, "strongest_bragg_peak_of_the_cations": 0.172, "mean_atom_of_the_channel_faces": {"bonds_to_insulator_anions": 2.0, "bonds_to_insulator_cations": 0.062, "bonds_along_the_face": 0.0, "share_with_under_four_bonds": 0.062}, "largest_force_left_ev_angstrom": 0.062, "quench_ps": 13.8, "structure_from_learned_potential": {"lattice_angstrom": [[11.336, 0.0, 0.0], [0.0, 11.336, 0.0], [0.0, 0.0, 32.942]], "sites_fractional": [["Ga", 0.9995, 0.017, 0.4268], ["Ga", 0.2365, 0.2053, 0.4222], ["Ga", 0.0367, 0.491, 0.4315], ["Ga", 0.2341, 0.718, 0.4324], ["Ga", 0.5295, 0.038, 0.4303], ["Ga", 0.7248, 0.2561, 0.4417], ["Ga", 0.5039, 0.5254, 0.4273], ["Ga", 0.729, 0.729, 0.43], ["As", 0.1379, 0.366, 0.3848], ["As", 0.384, 0.1139, 0.3817], ["As", 0.1244, 0.8715, 0.3906], ["As", 0.3689, 0.6276, 0.3828], ["As", 0.6253, 0.3816, 0.3906], ["As", 0.8606, 0.1385, 0.3911], ["As", 0.632, 0.8825, 0.388], ["As", 0.8808, 0.6141, 0.3931], ["Ga", 0.9955, 0.2497, 0.345], ["Ga", 0.2464, 0.9911, 0.3432], ["Ga", 0.9985, 0.7471, 0.3467], ["Ga", 0.2525, 0.4993, 0.3416], ["Ga", 0.5038, 0.2556, 0.3442], ["Ga", 0.7527, 0.0041, 0.3443], ["Ga", 0.5017, 0.7567, 0.3444], ["Ga", 0.7524, 0.501, 0.3458], ["As", 0.125, 0.125, 0.3011], ["As", 0.375, 0.375, 0.3011], ["As", 0.125, 0.625, 0.3011], ["As", 0.375, 0.875, 0.3011], ["As", 0.625, 0.125, 0.3011], ["As", 0.875, 0.375, 0.3011], ["As", 0.625, 0.625, 0.3011], ["As", 0.875, 0.875, 0.3011], ["Ga", 0.0, 0.0, 0.2581], ["Ga", 0.25, 0.25, 0.2581], ["Ga", 0.0, 0.5, 0.2581], ["Ga", 0.25, 0.75, 0.2581], ["Ga", 0.5, 0.0, 0.2581], ["Ga", 0.75, 0.25, 0.2581], ["Ga", 0.5, 0.5, 0.2581], ["Ga", 0.75, 0.75, 0.2581], ["As", 0.125, 0.375, 0.2151], ["As", 0.375, 0.125, 0.2151], ["As", 0.125, 0.875, 0.2151], ["As", 0.375, 0.625, 0.2151], ["As", 0.625, 0.375, 0.2151], ["As", 0.875, 0.125, 0.2151], ["As", 0.625, 0.875, 0.2151], ["As", 0.875, 0.625, 0.2151], ["Ga", 0.0, 0.25, 0.1721], ["Ga", 0.25, 0.0, 0.1721], ["Ga", 0.0, 0.75, 0.1721], ["Ga", 0.25, 0.5, 0.1721], ["Ga", 0.5, 0.25, 0.1721], ["Ga", 0.75, 0.0, 0.1721], ["Ga", 0.5, 0.75, 0.1721], ["Ga", 0.75, 0.5, 0.1721], ["As", 0.125, 0.125, 0.1291], ["As", 0.375, 0.375, 0.1291], ["As", 0.125, 0.625, 0.1291], ["As", 0.375, 0.875, 0.1291], ["As", 0.625, 0.125, 0.1291], ["As", 0.875, 0.375, 0.1291], ["As", 0.625, 0.625, 0.1291], ["As", 0.875, 0.875, 0.1291], ["Ga", 0.003, 0.9965, 0.0843], ["Ga", 0.2471, 0.2554, 0.0841], ["Ga", 0.0027, 0.5014, 0.0871], ["Ga", 0.2482, 0.76, 0.0832], ["Ga", 0.4966, 0.9988, 0.0834], ["Ga", 0.7489, 0.2466, 0.0866], ["Ga", 0.4958, 0.5018, 0.0879], ["Ga", 0.752, 0.7551, 0.0851], ["As", 0.1309, 0.3919, 0.0414], ["As", 0.3722, 0.1306, 0.0372], ["As", 0.1159, 0.8729, 0.035], ["As", 0.3913, 0.6376, 0.0436], ["As", 0.6155, 0.3723, 0.0477], ["As", 0.8665, 0.1149, 0.0425], ["As", 0.6249, 0.8726, 0.0387], ["As", 0.8836, 0.6301, 0.0444], ["Ga", 0.9665, 0.2773, 0.0122], ["Ga", 0.2315, 0.0176, 0.9952], ["Ga", 0.0162, 0.6994, 0.9891], ["Ga", 0.2561, 0.5497, 0.9981], ["Ga", 0.5171, 0.2477, 0.9976], ["Ga", 0.7181, 0.0189, 0.9946], ["Ga", 0.5459, 0.7099, 0.995], ["Ga", 0.7476, 0.4974, 0.0111], ["O", 0.4529, 0.0412, 0.8004], ["O", 0.862, 0.9128, 0.8717], ["Y", 0.3995, 0.6357, 0.8339], ["O", 0.3048, 0.1943, 0.4739], ["Al", 0.8243, 0.8942, 0.5086], ["Al", 0.3488, 0.9352, 0.8185], ["Al", 0.3633, 0.583, 0.502], ["Y", 0.2087, 0.088, 0.6703], ["O", 0.0842, 0.984, 0.7172], ["O", 0.9998, 0.6335, 0.8755], ["O", 0.6901, 0.3034, 0.6019], ["O", 0.2991, 0.4429, 0.7112], ["O", 0.0361, 0.1907, 0.6813], ["O", 0.7871, 0.2429, 0.8832], ["O", 0.8939, 0.1383, 0.7504], ["Al", 0.7337, 0.381, 0.646], ["O", 0.2142, 0.0544, 0.9414], ["Y", 0.6725, 0.2958, 0.7314], ["O", 0.7827, 0.3126, 0.4922], ["O", 0.1696, 0.2039, 0.6146], ["O", 0.5366, 0.8727, 0.7206], ["Al", 0.1027, 0.7453, 0.6231], ["O", 0.2045, 0.9796, 0.7986], ["O", 0.537, 0.8278, 0.6319], ["Y", 0.4486, 0.2866, 0.5043], ["O", 0.4789, 0.6365, 0.5319], ["O", 0.6377, 0.1517, 0.9777], ["O", 0.2213, 0.6111, 0.8496], ["Y", 0.8345, 0.0841, 0.8451], ["O", 0.5127, 0.4102, 0.5579], ["O", 0.0864, 0.6221, 0.5878], ["O", 0.585, 0.86, 0.5534], ["O", 0.2465, 0.5605, 0.5352], ["O", 0.2499, 0.1235, 0.8635], ["Y", 0.9092, 0.9308, 0.6043], ["O", 0.4595, 0.0579, 0.9212], ["Y", 0.1155, 0.2223, 0.904], ["Al", 0.7593, 0.0612, 0.7606], ["Y", 0.3267, 0.3265, 0.761], ["O", 0.7882, 0.2616, 0.6755], ["O", 0.6519, 0.5882, 0.9776], ["O", 0.3097, 0.9139, 0.7257], ["O", 0.9344, 0.7707, 0.9468], ["O", 0.2472, 0.3585, 0.9013], ["Al", 0.7716, 0.1276, 0.6507], ["Y", 0.6225, 0.597, 0.9092], ["Y", 0.0753, 0.6525, 0.5199], ["O", 0.5255, 0.2571, 0.851], ["O", 0.1656, 0.6622, 0.9721], ["Al", 0.6324, 0.7733, 0.594], ["O", 0.5208, 0.7459, 0.9416], ["Y", 0.5014, 0.0015, 0.5891], ["O", 0.0871, 0.4929, 0.7651], ["Al", 0.2496, 0.5817, 0.5895], ["O", 0.7583, 0.8236, 0.6169], ["Y", 0.4635, 0.0676, 0.7331], ["O", 0.0151, 0.2686, 0.9595], ["Y", 0.6726, 0.9037, 0.6754], ["O", 0.3576, 0.909, 0.8711], ["O", 0.8018, 0.4152, 0.7536], ["O", 0.7835, 0.9388, 0.7904], ["Al", 0.4143, 0.804, 0.7423], ["Al", 0.9643, 0.0768, 0.7076], ["Al", 0.157, 0.1196, 0.8201], ["O", 0.9064, 0.5463, 0.5313], ["Al", 0.5432, 0.2875, 0.5885], ["O", 0.6323, 0.0422, 0.8617], ["O", 0.5529, 0.1712, 0.5529], ["O", 0.7992, 0.0051, 0.5436], ["O", 0.1836, 0.6949, 0.6652], ["Al", 0.0416, 0.9251, 0.5138], ["O", 0.2418, 0.4408, 0.615], ["Y", 0.6082, 0.1855, 0.911], ["Y", 0.3685, 0.7672, 0.6548], ["Al", 0.3846, 0.4034, 0.9205], ["O", 0.0007, 0.3815, 0.8957], ["O", 0.1178, 0.1137, 0.4475], ["O", 0.8734, 0.1382, 0.6091], ["O", 0.7311, 0.8082, 0.4804], ["O", 0.9351, 0.9548, 0.4748], ["Y", 0.7552, 0.7885, 0.8308], ["O", 0.3897, 0.7987, 0.7947], ["O", 0.7709, 0.7199, 0.8996], ["O", 0.0215, 0.3928, 0.4768], ["O", 0.8426, 0.6434, 0.8014], ["O", 0.8054, 0.4858, 0.909], ["O", 0.731, 0.9499, 0.9431], ["O", 0.9821, 0.5493, 0.9525], ["Y", 0.4132, 0.437, 0.661], ["Y", 0.8704, 0.6165, 0.5972], ["Y", 0.9899, 0.3277, 0.7709], ["O", 0.1112, 0.0532, 0.5286], ["Y", 0.9946, 0.2849, 0.625], ["O", 0.9556, 0.2947, 0.5494], ["O", 0.9422, 0.8231, 0.5389], ["O", 0.3266, 0.177, 0.7081], ["Al", 0.5229, 0.5574, 0.5741], ["O", 0.8644, 0.4524, 0.6308], ["O", 0.842, 0.3788, 0.9886], ["Y", 0.2789, 0.9883, 0.4904], ["O", 0.3798, 0.6772, 0.7152], ["O", 0.4169, 0.5851, 0.6144], ["Y", 0.1526, 0.5419, 0.9076], ["O", 0.1652, 0.2369, 0.7851], ["O", 0.6594, 0.6207, 0.5882], ["O", 0.6055, 0.4121, 0.6748], ["O", 0.571, 0.7339, 0.8566], ["O", 0.5991, 0.6436, 0.4479], ["Al", 0.7893, 0.4971, 0.7987], ["O", 0.3317, 0.9619, 0.6319], ["O", 0.6657, 0.4719, 0.8297], ["O", 0.5921, 0.1693, 0.4579], ["O", 0.7006, 0.1646, 0.7954], ["O", 0.4755, 0.4824, 0.883], ["O", 0.1048, 0.9049, 0.6061], ["Al", 0.9052, 0.4011, 0.5124], ["O", 0.641, 0.0572, 0.635], ["Al", 0.8977, 0.6299, 0.9143], ["O", 0.4193, 0.2739, 0.6203], ["O", 0.4855, 0.3115, 0.946], ["O", 0.1323, 0.7537, 0.7637], ["O", 0.4568, 0.9523, 0.4699], ["Al", 0.3195, 0.0378, 0.9009], ["O", 0.2658, 0.7505, 0.5948], ["Y", 0.0511, 0.6307, 0.8119], ["O", 0.4194, 0.4627, 0.4722], ["O", 0.0204, 0.1468, 0.8448], ["O", 0.8548, 0.008, 0.6749], ["Al", 0.5269, 0.4059, 0.8367], ["Al", 0.5659, 0.133, 0.8217], ["Al", 0.251, 0.9075, 0.5889], ["O", 0.1225, 0.6139, 0.454], ["O", 0.3274, 0.5166, 0.9498], ["O", 0.2862, 0.2879, 0.5438], ["Al", 0.1695, 0.9011, 0.7514], ["O", 0.3495, 0.7134, 0.4724], ["O", 0.6626, 0.0794, 0.7189], ["Y", 0.124, 0.2355, 0.5122], ["Y", 0.5339, 0.7865, 0.4944], ["Al", 0.8576, 0.3777, 0.8722], ["O", 0.1535, 0.8335, 0.4976], ["Y", 0.5419, 0.8927, 0.9001], ["Al", 0.2776, 0.2998, 0.5964], ["O", 0.3403, 0.9653, 0.5507], ["O", 0.9536, 0.7524, 0.6336], ["Y", 0.7745, 0.1888, 0.5515], ["O", 0.421, 0.4637, 0.8027], ["Y", 0.1955, 0.6053, 0.722], ["Al", 0.9307, 0.4035, 0.9451], ["O", 0.9035, 0.4124, 0.8231], ["O", 0.5033, 0.2493, 0.7582], ["Al", 0.8333, 0.8566, 0.9199]]}, "structure_after_r2scan": {"lattice_angstrom": [[11.336, 0.0, 0.0], [0.0, 11.336, 0.0], [0.0, 0.0, 32.942]], "sites_fractional": [["Ga", 0.9983, 0.018, 0.427], ["Ga", 0.2337, 0.2068, 0.4245], ["Ga", 0.0359, 0.492, 0.4335], ["Ga", 0.231, 0.7193, 0.4321], ["Ga", 0.5273, 0.0416, 0.4317], ["Ga", 0.7224, 0.2584, 0.4437], ["Ga", 0.5011, 0.5266, 0.4282], ["Ga", 0.7269, 0.7308, 0.4301], ["As", 0.1355, 0.3662, 0.3864], ["As", 0.3817, 0.1176, 0.3831], ["As", 0.1225, 0.8719, 0.3908], ["As", 0.3667, 0.6276, 0.383], ["As", 0.6235, 0.3824, 0.3916], ["As", 0.8588, 0.1404, 0.392], ["As", 0.6294, 0.8846, 0.3886], ["As", 0.8796, 0.6143, 0.3941], ["Ga", 0.995, 0.2494, 0.3454], ["Ga", 0.2471, 0.992, 0.3439], ["Ga", 0.9972, 0.746, 0.3468], ["Ga", 0.251, 0.4976, 0.3422], ["Ga", 0.5035, 0.2556, 0.3447], ["Ga", 0.7527, 0.0043, 0.3447], ["Ga", 0.5009, 0.7566, 0.3448], ["Ga", 0.7519, 0.5008, 0.3463], ["As", 0.125, 0.125, 0.3011], ["As", 0.375, 0.375, 0.3011], ["As", 0.125, 0.625, 0.3011], ["As", 0.375, 0.875, 0.3011], ["As", 0.625, 0.125, 0.3011], ["As", 0.875, 0.375, 0.3011], ["As", 0.625, 0.625, 0.3011], ["As", 0.875, 0.875, 0.3011], ["Ga", 0.0, 0.0, 0.2581], ["Ga", 0.25, 0.25, 0.2581], ["Ga", 0.0, 0.5, 0.2581], ["Ga", 0.25, 0.75, 0.2581], ["Ga", 0.5, 0.0, 0.2581], ["Ga", 0.75, 0.25, 0.2581], ["Ga", 0.5, 0.5, 0.2581], ["Ga", 0.75, 0.75, 0.2581], ["As", 0.125, 0.375, 0.2151], ["As", 0.375, 0.125, 0.2151], ["As", 0.125, 0.875, 0.2151], ["As", 0.375, 0.625, 0.2151], ["As", 0.625, 0.375, 0.2151], ["As", 0.875, 0.125, 0.2151], ["As", 0.625, 0.875, 0.2151], ["As", 0.875, 0.625, 0.2151], ["Ga", 0.0, 0.25, 0.1721], ["Ga", 0.25, 0.0, 0.1721], ["Ga", 0.0, 0.75, 0.1721], ["Ga", 0.25, 0.5, 0.1721], ["Ga", 0.5, 0.25, 0.1721], ["Ga", 0.75, 0.0, 0.1721], ["Ga", 0.5, 0.75, 0.1721], ["Ga", 0.75, 0.5, 0.1721], ["As", 0.125, 0.125, 0.1291], ["As", 0.375, 0.375, 0.1291], ["As", 0.125, 0.625, 0.1291], ["As", 0.375, 0.875, 0.1291], ["As", 0.625, 0.125, 0.1291], ["As", 0.875, 0.375, 0.1291], ["As", 0.625, 0.625, 0.1291], ["As", 0.875, 0.875, 0.1291], ["Ga", 0.0037, 0.9947, 0.0841], ["Ga", 0.2483, 0.2533, 0.0841], ["Ga", 0.0043, 0.4996, 0.0867], ["Ga", 0.2489, 0.7583, 0.0831], ["Ga", 0.4968, 0.9972, 0.0833], ["Ga", 0.7498, 0.2443, 0.0865], ["Ga", 0.4966, 0.5004, 0.0876], ["Ga", 0.7526, 0.7536, 0.0851], ["As", 0.1324, 0.3885, 0.0409], ["As", 0.3708, 0.1262, 0.0369], ["As", 0.1137, 0.8664, 0.035], ["As", 0.3904, 0.6346, 0.0431], ["As", 0.6135, 0.3663, 0.0475], ["As", 0.8646, 0.1099, 0.0424], ["As", 0.6241, 0.8684, 0.039], ["As", 0.882, 0.626, 0.0444], ["Ga", 0.9688, 0.2708, 0.0129], ["Ga", 0.2305, 0.0094, 0.9953], ["Ga", 0.0133, 0.6874, 0.9881], ["Ga", 0.2564, 0.5432, 0.9975], ["Ga", 0.5167, 0.2404, 0.9971], ["Ga", 0.717, 0.0122, 0.9938], ["Ga", 0.5465, 0.7047, 0.995], ["Ga", 0.7473, 0.4903, 0.0117], ["O", 0.4515, 0.0144, 0.8001], ["O", 0.8542, 0.8969, 0.8712], ["Y", 0.3958, 0.6166, 0.8337], ["O", 0.2983, 0.2007, 0.4771], ["Al", 0.8181, 0.9018, 0.5086], ["Al", 0.3446, 0.9122, 0.8172], ["Al", 0.3583, 0.5895, 0.5022], ["Y", 0.2023, 0.0913, 0.6693], ["O", 0.0846, 0.974, 0.7157], ["O", 0.996, 0.62, 0.8746], ["O", 0.6834, 0.3093, 0.6057], ["O", 0.2931, 0.4259, 0.7124], ["O", 0.0277, 0.1849, 0.6821], ["O", 0.7819, 0.2288, 0.8837], ["O", 0.8918, 0.1201, 0.7506], ["Al", 0.7289, 0.3816, 0.6507], ["O", 0.2102, 0.0415, 0.9415], ["Y", 0.6639, 0.2807, 0.7342], ["O", 0.7815, 0.3154, 0.4942], ["O", 0.1682, 0.2176, 0.6176], ["O", 0.5325, 0.8498, 0.7186], ["Al", 0.098, 0.7535, 0.6247], ["O", 0.2024, 0.9609, 0.7965], ["O", 0.5301, 0.8302, 0.6304], ["Y", 0.4438, 0.293, 0.5065], ["O", 0.4761, 0.6418, 0.5314], ["O", 0.6346, 0.1428, 0.9772], ["O", 0.217, 0.5923, 0.8484], ["Y", 0.8257, 0.0695, 0.8456], ["O", 0.512, 0.4149, 0.558], ["O", 0.0812, 0.6329, 0.5884], ["O", 0.5832, 0.8628, 0.5523], ["O", 0.2431, 0.5702, 0.5364], ["O", 0.2425, 0.1051, 0.8629], ["Y", 0.9029, 0.933, 0.604], ["O", 0.4524, 0.0403, 0.9209], ["Y", 0.1115, 0.2084, 0.9037], ["Al", 0.7566, 0.0453, 0.7609], ["Y", 0.3206, 0.305, 0.7613], ["O", 0.7769, 0.2556, 0.6784], ["O", 0.6511, 0.5819, 0.9783], ["O", 0.308, 0.8845, 0.7232], ["O", 0.9308, 0.7577, 0.9461], ["O", 0.2429, 0.3457, 0.9016], ["Al", 0.7667, 0.1251, 0.6514], ["Y", 0.6163, 0.5864, 0.9102], ["Y", 0.07, 0.6585, 0.5208], ["O", 0.5188, 0.2437, 0.8512], ["O", 0.1634, 0.6534, 0.9719], ["Al", 0.6261, 0.7744, 0.5929], ["O", 0.5193, 0.738, 0.9415], ["Y", 0.4992, 0.0036, 0.5882], ["O", 0.0781, 0.4769, 0.7634], ["Al", 0.2449, 0.5922, 0.5908], ["O", 0.7531, 0.8213, 0.6162], ["Y", 0.4577, 0.0425, 0.7336], ["O", 0.0142, 0.2574, 0.9599], ["Y", 0.6689, 0.8963, 0.6742], ["O", 0.3508, 0.8904, 0.87], ["O", 0.7977, 0.3967, 0.7541], ["O", 0.7775, 0.9219, 0.7903], ["Al", 0.4135, 0.7755, 0.7406], ["Al", 0.9619, 0.0648, 0.7071], ["Al", 0.1502, 0.0995, 0.8195], ["O", 0.9031, 0.55, 0.534], ["Al", 0.537, 0.297, 0.5913], ["O", 0.6246, 0.0318, 0.8601], ["O", 0.5462, 0.1784, 0.5564], ["O", 0.791, 0.0133, 0.5434], ["O", 0.1782, 0.6977, 0.6664], ["Al", 0.0357, 0.9323, 0.5142], ["O", 0.2306, 0.4566, 0.6184], ["Y", 0.6006, 0.1696, 0.9097], ["Y", 0.3607, 0.7778, 0.6559], ["Al", 0.3806, 0.3916, 0.92], ["O", 0.9963, 0.3672, 0.8957], ["O", 0.1201, 0.1078, 0.4488], ["O", 0.8672, 0.1409, 0.61], ["O", 0.7287, 0.8116, 0.4802], ["O", 0.9306, 0.9601, 0.4751], ["Y", 0.7512, 0.7717, 0.8305], ["O", 0.3852, 0.7749, 0.7928], ["O", 0.7665, 0.7054, 0.8997], ["O", 0.0214, 0.3966, 0.4797], ["O", 0.8393, 0.6272, 0.8007], ["O", 0.8021, 0.4722, 0.9093], ["O", 0.7292, 0.9398, 0.9429], ["O", 0.9808, 0.5375, 0.9521], ["Y", 0.417, 0.4639, 0.6663], ["Y", 0.8658, 0.6186, 0.5995], ["Y", 0.9842, 0.3092, 0.7712], ["O", 0.1047, 0.0585, 0.5313], ["Y", 0.9888, 0.2875, 0.626], ["O", 0.9516, 0.3007, 0.5525], ["O", 0.9359, 0.8327, 0.54], ["O", 0.323, 0.158, 0.712], ["Al", 0.5175, 0.5617, 0.5736], ["O", 0.8602, 0.4541, 0.6353], ["O", 0.8439, 0.3719, 0.9902], ["Y", 0.2737, 0.9905, 0.4906], ["O", 0.3817, 0.6517, 0.7103], ["O", 0.4111, 0.5934, 0.6131], ["Y", 0.1488, 0.529, 0.9072], ["O", 0.159, 0.2192, 0.7853], ["O", 0.6539, 0.6216, 0.5892], ["O", 0.603, 0.4153, 0.6808], ["O", 0.5666, 0.7177, 0.8564], ["O", 0.5976, 0.6448, 0.4481], ["Al", 0.7863, 0.4809, 0.7987], ["O", 0.3291, 0.9719, 0.6326], ["O", 0.6609, 0.4563, 0.8286], ["O", 0.591, 0.1715, 0.4603], ["O", 0.7013, 0.1513, 0.7955], ["O", 0.4709, 0.4699, 0.8823], ["O", 0.1004, 0.9169, 0.6105], ["Al", 0.903, 0.4052, 0.5147], ["O", 0.6371, 0.0549, 0.6355], ["Al", 0.8943, 0.6163, 0.9138], ["O", 0.4165, 0.2987, 0.6245], ["O", 0.4826, 0.3011, 0.9454], ["O", 0.1283, 0.7358, 0.762], ["O", 0.4522, 0.9567, 0.471], ["Al", 0.3126, 0.0195, 0.9001], ["O", 0.2582, 0.7618, 0.5966], ["Y", 0.047, 0.6135, 0.811], ["O", 0.4148, 0.4671, 0.4734], ["O", 0.014, 0.129, 0.8443], ["O", 0.8498, 0.0031, 0.6742], ["Al", 0.5226, 0.3911, 0.8366], ["Al", 0.5559, 0.1267, 0.8174], ["Al", 0.2442, 0.9188, 0.59], ["O", 0.1199, 0.6171, 0.4552], ["O", 0.3257, 0.5069, 0.9492], ["O", 0.2839, 0.2984, 0.5479], ["Al", 0.1668, 0.8831, 0.7487], ["O", 0.3454, 0.7193, 0.4723], ["O", 0.6554, 0.0629, 0.7205], ["Y", 0.1245, 0.2413, 0.5159], ["Y", 0.5314, 0.79, 0.4932], ["Al", 0.8531, 0.363, 0.8725], ["O", 0.1474, 0.8387, 0.4994], ["Y", 0.538, 0.8809, 0.8978], ["Al", 0.2746, 0.318, 0.6006], ["O", 0.3343, 0.9734, 0.5516], ["O", 0.9486, 0.7578, 0.6349], ["Y", 0.7669, 0.1955, 0.5533], ["O", 0.4179, 0.4466, 0.8017], ["Y", 0.1853, 0.588, 0.7197], ["Al", 0.9283, 0.3911, 0.9453], ["O", 0.8999, 0.3977, 0.8235], ["O", 0.4993, 0.2182, 0.7667], ["Al", 0.8284, 0.8426, 0.9197]]}, "definitions": "The barrier for holes is the channel's valence edge less the insulator's, and that for electrons is the insulator's conduction edge less the channel's. By our own rule, the glass's valence edge passes over one filled level for every 20 anions, which in oxides usually puts it 0.2 to 0.7 eV under the highest, and with nitrogen can put it further. Its conduction edge passes over up to as many empty levels that are spread over fewer than ten atoms.", "run_times": ["r²SCAN and HSE06 on the channel's crystal in our DFT code (8 atoms): 46 s on 16 vCPUs (Intel Xeon).", "melt, quench and vibrations of the glass with PET-MAD, 6 runs (110 atoms): 1,494 to 2,301 s each on 4 vCPUs (AMD EPYC).", "r²SCAN relaxation of the glass in our DFT code, 6 runs (110 atoms): 90 to 662 s each on 16 vCPUs (AMD EPYC, Intel Xeon).", "levels of the glass in our DFT code, once with HSE06 and twice with dielectric-dependent PBE0, 6 runs (110 atoms): 173 to 328 s each on 16 vCPUs (AMD EPYC, Intel Xeon).", "melt and quench of the insulator on the channel with PET-MAD, 10 runs (240 atoms): 968 to 1,513 s each on 16 vCPUs (AMD EPYC, Intel Xeon).", "r²SCAN relaxation of the stack in our DFT code, 10 runs (240 atoms): 226 to 551 s each on 16 vCPUs (Intel Xeon)."]}